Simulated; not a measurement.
{"formula": "BaGe2P2", "space_group": "P4_2mc", "property": "piezoelectric response", "method": {"name": "r²SCAN, from the Berry phases and stresses of strained cells, the Born charges and the vibrations at Γ, at 0 K", "program": "dft", "known_error": "In our tests of r²SCAN on three crystals like wurtzite, d₃₃ was 2 to 20% from the measured one, and a soft crystal's coefficients, or those whose electrons' and atoms' parts largely cancel, can be much further off."}, "notes": ["The coefficients are the independent ones of one domain, in Voigt's notation, with x along a and y in the plane of a and b. e is for a held strain, and d for a free crystal."], "caution": "Some of these results are doubtful; see the notes after them.", "structure": {"cell": {"a": 7.66, "c": 8.54}, "sites": [["Ba", "2a", 0, 0, 0], ["Ba", "2c", 0, 0.5, 0.0287], ["Ge", "4e", 0.1666, 0.5, 0.6174], ["Ge", "4e", 0.3321, 0.5, 0.369], ["P", "8f", 0.2349, 0.2503, 0.7588]], "relaxed_in": "r²SCAN", "starting_structure": "a measured one from the Crystallography Open Database"}, "values": {"largest_longitudinal_e_C_per_m2": 0.04, "largest_longitudinal_d_pC_per_N": 0.6, "largest_shear_d_pC_per_N": 1.8, "size_of_hydrostatic_d_pC_per_N": 0.2, "largest_longitudinal_g_mV_m_per_N": 3.9, "largest_thickness_coupling_k2_percent": 0.0, "largest_shear_thickness_coupling_k2_percent": 0.1, "largest_clamped_film_e31f_C_per_m2": 0.07, "largest_harvesting_figure_GPa": 0.0, "e_C_per_m2": {"e15": -0.06, "e31": 0.01, "e33": 0.03}, "d_pC_per_N": {"d15": -1.8, "d31": 0.0, "d33": 0.3}, "elastic_constants_GPa": {"C11": 113, "C12": 17.7, "C13": 30.8, "C33": 101, "C44": 34.8, "C66": 24.9}}, "ground_state": {"method": "r²SCAN", "program": "dft", "energy_above_hull_meV_per_atom": 0, "magnetic_order": "none"}, "notes_on_the_results": {"notes": ["The longitudinal e is largest in size along any direction 58° from c, at −0.04 C/m². Of that, 0.00 comes from the electrons with the atoms held, and −0.04 from the atoms' shifts.", "A plate's most nearly longitudinal thickness vibration has a coupling k² of under 0.1%, however the plate is cut. A shear thickness vibration's k² is up to 0.1%, with the normal along any direction normal to c. Its motion is along (x, y, z) = (0.00, 0.00, 1.00) if the normal lies along x, with an e of 0.06 C/m² in size and a stiffness at zero field of 34.8 GPa. The static permittivity along that normal is 19.1.", "In a film that its substrate holds in the plane, the transverse coefficient e₃₁,f, which is the charge on its faces for a stretch in the plane, is up to 0.07 C/m² in size, with the film's normal along (x, y, z) = (0.82, 0.00, 0.58). With that normal, e₃₁,f is +0.07 C/m² for a stretch along (x, y, z) = (−0.58, 0.00, 0.82), against +0.01 for one across that. Of the +0.07, +0.03 comes from the electrons with the atoms held, and +0.04 from the atoms' shifts. The harvesting figure e₃₁,f²/ε is under 0.1 GPa.", "In size, the largest longitudinal d is 0.6 pC/N, along any direction 57° from c. The largest voltage coefficient g of a plate with electrodes on its faces, which is d over the free crystal's permittivity, both along its normal, is 3.9 mV m/N, along any direction 57° from c. The largest shear coefficient of any cut is 1.8 pC/N in size, with the field along any direction normal to c, and the shear in a plane that contains the field. The hydrostatic coefficient, which is the polarisation that an equal pressure on all sides gives, is 0.2 pC/N in size. For a field along the polar axis, in whichever sense gives the larger result, the least of the three principal strain coefficients is 0.0 pC/N. That is no further from zero than its error of 0.8 pC/N, so its sign isn't settled.", "No total e here reaches 0.1 C/m², and two programs' values can differ by 0.02 C/m², so e and the figures that follow from it are rough.", "The remaining notes are on the crystal's structure and ground state.", "At its size, the gap in r²SCAN is typically 20 to 40% too narrow, by our tests, and can be under half the real one."]}, "run_times": {"this_property": ["r²SCAN DFPT Γ-point phonons, permittivity and Born charges with their ground state (20 atoms, 48 k-points, 192-point k-mesh for the density and further k-points of its own for the field's response): 12 min on 4 vCPUs (Intel Xeon 6975P-C).", "r²SCAN single point with Berry-phase polarisation, 5 runs (20 atoms, 6×6×6 k-mesh): 1.7 to 3.1 min each on 16 vCPUs (AMD EPYC), summing to 11 min.", "Together these used 3.8 vCPU-hours."]}}